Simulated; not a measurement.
{"formula": "C44H28LiN4", "space_group": "P-1", "property": "band gap", "method": {"name": "HSE06, without phonons or spin–orbit coupling", "program": "dft", "known_error": ""}, "notes": ["Whether the gap is direct is judged in the zone of the magnetic cell, which is twice as large as the crystal's primitive cell and folds its bands.", "The remaining notes are on the crystal's structure and ground state.", "r²SCAN+rVV10 can choose the wrong magnetic order, or give one to a crystal that really has none."], "structure": {"cell": {"a": 6.365, "b": 10.177, "c": 11.978, "alpha": 93.4, "beta": 100.02, "gamma": 101.08}, "sites": [["Li", "1a", 0, 0, 0], ["C", "2i", 0.0326, 0.9153, 0.7536], ["C", "2i", 0.0072, 0.5866, 0.1934], ["C", "2i", 0.0298, 0.7256, 0.2057], ["C", "2i", 0.1202, 0.3209, 0.4288], ["C", "2i", 0.1529, 0.9555, 0.6652], ["C", "2i", 0.1576, 0.5298, 0.1459], ["C", "2i", 0.174, 0.173, 0.267], ["C", "2i", 0.1909, 0.3892, 0.5367], ["C", "2i", 0.2015, 0.8079, 0.1702], ["C", "2i", 0.2507, 0.2447, 0.3822], ["C", "2i", 0.3196, 0.0635, 0.8358], ["C", "2i", 0.3136, 0.1968, 0.1872], ["C", "2i", 0.3328, 0.0478, 0.7167], ["C", "2i", 0.3292, 0.612, 0.1105], ["C", "2i", 0.3531, 0.7523, 0.1217], ["C", "2i", 0.3937, 0.3836, 0.5996], ["C", "2i", 0.3963, 0.7168, 0.8877], ["C", "2i", 0.4409, 0.191, 0.0304], ["C", "2i", 0.4535, 0.2384, 0.4471], ["C", "2i", 0.4634, 0.1616, 0.9167], ["C", "2i", 0.4768, 0.7116, 0.7902], ["C", "2i", 0.4752, 0.6918, 0.4457], ["N", "2i", 0.1368, 0.9819, 0.8561], ["N", "2i", 0.268, 0.1387, 0.078], ["H", "2i", 0.0371, 0.6739, 0.6209], ["H", "2i", 0.0861, 0.2298, 0.7566], ["H", "2i", 0.1277, 0.477, 0.7792], ["H", "2i", 0.1036, 0.9222, 0.5756], ["H", "2i", 0.0867, 0.4468, 0.5716], ["H", "2i", 0.1432, 0.4215, 0.1367], ["H", "2i", 0.2185, 0.9161, 0.1787], ["H", "2i", 0.2405, 0.6657, 0.9025], ["H", "2i", 0.3176, 0.697, 0.3963], ["H", "2i", 0.4018, 0.6521, 0.7108], ["H", "2i", 0.4562, 0.1031, 0.6765], ["H", "2i", 0.4507, 0.4369, 0.6837], ["H", "2i", 0.4485, 0.5678, 0.0753], ["H", "2i", 0.4465, 0.8229, 0.5871]], "relaxed_in": "r²SCAN+rVV10", "starting_structure": "a measured one from the Crystallography Open Database"}, "values": {"band_gap_eV": 0.84, "gap_type": "direct", "least_direct_gap_eV": 0.84}, "ground_state": {"method": "r²SCAN+rVV10", "program": "dft", "energy_above_hull_meV_per_atom": 206, "band_gap_eV": 0.57, "magnetic_order": "antiferromagnetic", "kind_of_order_is_decided_in_this_method": false}, "notes_on_the_results": {"notes": ["The remaining notes are on the crystal's structure and ground state.", "Its volume ends 5% smaller than in the measured structure from which it began. The calculation leaves out thermal and zero-point expansion.", "The magnetic order is undecided, since the lowest states are too close to rank with confidence. Each spin is spread over several atoms or lies between them. The spin density's absolute value adds up to 2.18 μB per formula unit, and the moments within atomic spheres, without their signs, to 0.85. The state that counts as parallel spins has a net moment of 1.00 μB per formula unit, though part of that state's own spin density is opposed, so that its absolute value adds up to 2.15."]}, "run_times": {"this_property": ["HSE06 single point with band energies (154 atoms, 4 k-points, bands at 1 k-point, spin-polarised): 5.6 min on 32 vCPUs (Intel Xeon)."]}}